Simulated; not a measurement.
{"formula": "Zr5Al3C", "space_group": "P6_3/mcm", "property": "phonon spectrum", "method": {"name": "harmonic phonons by finite displacements in r²SCAN", "program": "Our DFT code for the forces and phonopy 4.13 for the interpolation, with our own scripts for the force constants and sums", "known_error": "In our tests of r²SCAN, 11 of 136 crystals with a measured structure had an imaginary mode, and in 7 crystals whose lowest mode was at 20i to 73i cm⁻¹, VASP's lay within 9 cm⁻¹ of it."}, "notes": ["The electrons are smeared by 0.15 eV, which weakens any anomaly that comes from the Fermi surface.", "The zone's boundary is listed only where a wave doubles the cell.", "The k-points can move a metal's low modes far: in our tests a denser mesh raised one by half in one metal, and made a large imaginary one real in another.", "A negative frequency is an imaginary one."], "caution": "Some of these results are doubtful; see the notes after them.", "values": {"has_imaginary_modes": null, "highest_frequency_cm-1": 657, "optical_frequencies_at_gamma_cm-1": [23, 23, 114, 120, 120, 123, 123, 141, 141, 142, 142, 143, 143, 165, 165, 170, 170, 172, 172, 185, 186, 186, 187, 187, 196, 206, 219, 220, 220, 222, 222, 222, 239, 266, 270, 270, 270, 290, 290, 310, 310, 311, 314, 314, 324, 411, 473, 473, 481, 481, 657], "frequencies_at_zone_boundary_cm-1": {"L": [-7, -7, 43, 43, 67, 67, 110, 110, 112, 112, 131, 131, 134, 134, 142, 142, 144, 144, 153, 153, 157, 157, 169, 169, 182, 182, 186, 186, 212, 212, 215, 215, 221, 221, 232, 232, 269, 269, 282, 282, 282, 282, 315, 315, 318, 318, 320, 320, 474, 474, 477, 477, 573, 573], "M": [34, 77, 78, 82, 91, 96, 98, 114, 117, 127, 128, 132, 134, 140, 146, 153, 160, 163, 164, 165, 167, 171, 175, 182, 187, 189, 198, 198, 202, 207, 211, 213, 222, 230, 232, 234, 266, 273, 275, 279, 283, 284, 308, 312, 313, 316, 317, 317, 410, 472, 473, 482, 483, 657], "A": [61, 61, 61, 61, 68, 68, 96, 96, 96, 96, 112, 112, 144, 144, 147, 147, 147, 147, 156, 156, 156, 156, 173, 173, 184, 184, 184, 184, 204, 204, 222, 222, 226, 226, 226, 226, 272, 272, 277, 277, 277, 277, 314, 314, 314, 314, 324, 324, 477, 477, 477, 477, 574, 574]}, "dispersion_cm-1": {"(ζ, 0, 0)": {"ζ = 0": [0, 0, 0, 23, 23, 114, 120, 120, 123, 123, 141, 141, 142, 142, 143, 143, 165, 165, 170, 170, 172, 172, 185, 186, 186, 187, 187, 196, 206, 219, 220, 220, 222, 222, 222, 239, 266, 270, 270, 270, 290, 290, 310, 310, 311, 315, 315, 324, 411, 473, 473, 481, 481, 657], "ζ = 1/4*": [26, 43, 47, 64, 69, 107, 110, 110, 126, 128, 129, 133, 142, 145, 146, 153, 158, 162, 165, 166, 169, 170, 180, 186, 189, 190, 194, 197, 203, 209, 217, 218, 223, 227, 228, 237, 266, 270, 273, 274, 286, 288, 308, 311, 313, 316, 316, 321, 410, 472, 473, 481, 482, 657], "ζ = 1/2": [34, 77, 78, 82, 91, 96, 98, 114, 117, 127, 128, 132, 134, 140, 146, 153, 160, 163, 164, 165, 167, 171, 175, 182, 187, 189, 198, 198, 202, 207, 211, 213, 222, 230, 232, 234, 266, 273, 275, 279, 283, 284, 308, 312, 313, 316, 317, 317, 410, 472, 473, 482, 483, 657]}, "(ζ, ζ, 0)": {"ζ = 0": [0, 0, 0, 23, 23, 114, 120, 120, 123, 123, 141, 141, 142, 142, 143, 143, 165, 165, 170, 170, 172, 172, 185, 186, 186, 187, 187, 196, 206, 219, 220, 220, 222, 222, 222, 239, 266, 270, 270, 270, 290, 290, 310, 310, 311, 315, 315, 324, 411, 473, 473, 481, 481, 657], "ζ = 1/3*": [35, 74, 86, 93, 93, 99, 99, 116, 116, 118, 118, 127, 140, 140, 152, 158, 158, 160, 166, 166, 167, 167, 179, 179, 187, 194, 194, 196, 201, 210, 210, 211, 220, 232, 232, 232, 268, 276, 276, 276, 283, 283, 309, 311, 311, 316, 316, 318, 409, 473, 473, 483, 483, 657], "ζ = 1/2": [34, 77, 78, 82, 91, 96, 98, 114, 117, 127, 128, 132, 134, 140, 146, 153, 160, 163, 164, 165, 167, 171, 175, 182, 187, 189, 198, 198, 202, 207, 211, 213, 222, 230, 232, 234, 266, 273, 275, 279, 283, 284, 308, 312, 313, 316, 317, 317, 410, 472, 473, 482, 483, 657]}, "(0, 0, ζ)": {"ζ = 0": [0, 0, 0, 23, 23, 114, 120, 120, 123, 123, 141, 141, 142, 142, 143, 143, 165, 165, 170, 170, 172, 172, 185, 186, 186, 187, 187, 196, 206, 219, 220, 220, 222, 222, 222, 239, 266, 270, 270, 270, 290, 290, 310, 310, 311, 315, 315, 324, 411, 473, 473, 481, 481, 657], "ζ = 1/8*": [-11, -11, 33, 37, 37, 113, 115, 115, 125, 125, 129, 138, 138, 142, 144, 144, 164, 164, 168, 168, 175, 175, 180, 186, 186, 186, 187, 188, 204, 217, 221, 221, 222, 223, 223, 235, 267, 271, 271, 272, 288, 288, 310, 310, 314, 315, 315, 324, 428, 473, 473, 480, 480, 652], "ζ = 1/4*": [16, 16, 57, 57, 62, 97, 101, 101, 113, 129, 129, 131, 131, 135, 146, 146, 159, 159, 166, 166, 170, 172, 173, 179, 179, 183, 186, 186, 202, 215, 220, 222, 222, 225, 225, 227, 268, 272, 272, 274, 285, 285, 312, 312, 315, 315, 319, 324, 471, 474, 474, 479, 479, 638], "ζ = 1/2": [61, 61, 61, 61, 68, 68, 96, 96, 96, 96, 112, 112, 144, 144, 147, 147, 147, 147, 156, 156, 156, 156, 173, 173, 184, 184, 184, 184, 204, 204, 222, 222, 226, 226, 226, 226, 272, 272, 277, 277, 277, 277, 314, 314, 314, 314, 324, 324, 477, 477, 477, 477, 574, 574]}}, "density_of_states": {"bin_width_cm-1": 40, "percent_of_modes": [2, 5, 9, 18, 16, 15, 7, 14, 1, 0, 1, 6, 2, 0, 0, 1, 1], "percent_imaginary": 1.0}, "mean_frequency_cm-1": null, "zero_point_energy_meV_per_atom": null, "vibrational_entropy_J_per_K_mol_atoms": null, "isochoric_heat_capacity_J_per_K_mol_atoms": null}, "structure": {"cell": {"a": 8.317, "c": 5.628}, "sites": [["Zr", "4d", "1/3", "2/3", 0], ["Zr", "6g", 0.223, 0, 0.25], ["Al", "6g", 0.5992, 0, 0.25], ["C", "2b", 0, 0, 0]], "relaxed_in": "r²SCAN", "starting_structure": "a calculated one from the Materials Project"}, "ground_state": {"method": "r²SCAN", "program": "our DFT code", "energy_above_hull_meV_per_atom": 61, "magnetic_order": "none"}, "notes_on_the_results": {"notes": ["The force constants are from frozen waves at 4 distinct wavevectors, on a superlattice that is at least 11 Å across. The softest waves were calculated again with more k-points. One more wave was calculated, where the interpolation was imaginary. One further wave was calculated apart, and the interpolation doesn't use it.", "It isn't settled whether any mode is imaginary. The lowest calculated mode is 7i cm⁻¹ at L. That mode's stiffness is within the calculation's noise of zero. It has 81% of its kinetic energy on Zr and 19% on Al.", "The sums over the modes don't count as values, since they need every mode to be real, which is in doubt. With every imaginary mode, which is 1.0% of all, taken as a real one of the same size, the sums over the zone give a mean frequency of 222 cm⁻¹, a zero-point energy of 41.4 meV per atom, and at 298 K an entropy of 28.9 and a heat capacity of 22.3 J/(K·mol of atoms). The lowest gap in the spectrum runs from 239 to 266 cm⁻¹.", "The dispersion's lines are in the reciprocal axes of the conventional cell, and run from Γ up to the wave that doubles the primitive cell. A point with * is interpolated, which is least sure for the lowest branches, and can make a real mode imaginary. A mode with * that lies below the lowest calculated one may be the interpolation's own error. Here the interpolation may well make the lowest modes too soft."]}, "run_times": {"this_property": ["Our DFT code, r²SCAN single point, 79 runs: from 15 s (18 atoms, 360 k-points) to 10 min (90 atoms, 60 k-points) on 16 vCPUs (AMD EPYC), summing to 6.4 h.", "Our DFT code, r²SCAN single point (18 atoms, 288 k-points): 80 s on 4 vCPUs (AMD EPYC).", "phonopy, phonon spectrum and thermal properties from given force constants (18 atoms): 3 s on 4 vCPUs (AMD EPYC).", "phonopy, phonon density of states from given force constants (18 atoms): 2 s on 4 vCPUs (AMD EPYC).", "phonopy, phonon dispersion from given force constants (18 atoms): 3 s on 4 vCPUs (AMD EPYC).", "Together these used 102 vCPU-hours."]}}